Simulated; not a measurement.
{"formula": "CrIr3", "space_group": "Pm-3m", "property": "phonon-limited electrical resistivity", "method": {"name": "Harmonic phonons and their coupling to each spin's electrons by linear response in PBEsol, without spin–orbit coupling, and then the Boltzmann equation with the spins held in the ground state's order, whose result our own script scales to the converged plasma energies", "program": "dft", "known_error": "It leaves out magnons and disorder of the spins, and in our tests it gave 0.24 to 0.79 times the measured resistivities of seven magnets that are ordered at 300 K, and Fe's current a polarisation of 21%, against 77% measured in a film (arXiv:2412.20531)."}, "notes": ["The mesh of phonons stands for a supercell 13 Å wide.", "The current is shared between the spins by Ziman's formula, as if only phonons scattered, and no collision flipped a spin.", "Magnons and disorder of the spins are left out. They add to the resistivity and mix the two spins' currents, the more so the nearer the ordering temperature is, which isn't calculated here. Spin–orbit coupling, which mixes the spins, is left out too, and may matter with Ir.", "A magnet's phonons are interpolated plainly, with no correction from the mesh for the Fermi surface, which can put λ a fifth or more off.", "These numbers are for spins that are held in order, which can itself make directions differ. If the real crystal orders only below 300 K, or not at all, then at 300 K its current isn't polarised, and any disordered moments may scatter more than the phonons do.", "It's in PBEsol since the DFT code's linear response in r²SCAN doesn't take magnets.", "The remaining notes are on the crystal's structure and ground state.", "r²SCAN can give a metal moments that are too large, or that the real one lacks, and can choose the wrong order."], "caution": "Some of these results are doubtful; see the notes after them.", "values": {"resistivity_300K_microohm_cm": 8.4, "current_weighted_mean_free_path_300K_nm": 8.9, "currents_spin_polarisation_towards_the_majority_percent": 13, "carriers_by_spin": {"majority": {"plasma_energy_eV": 6.6, "states_at_fermi_level_per_eV_per_atom": 0.5, "electron_phonon_coupling_lambda": 0.51, "transport_electron_phonon_coupling": 0.57}, "minority": {"plasma_energy_eV": 3.9, "states_at_fermi_level_per_eV_per_atom": 0.18, "electron_phonon_coupling_lambda": 0.24, "transport_electron_phonon_coupling": 0.25}}}, "structure": {"cell": {"a": 3.806}, "sites": [["Cr", "1a", 0, 0, 0], ["Ir", "3c", 0, 0.5, 0.5]], "relaxed_in": "r²SCAN", "starting_structure": "a calculated one from the Materials Project"}, "ground_state": {"method": "r²SCAN", "program": "dft", "energy_above_hull_meV_per_atom": 0, "magnetic_order": "ferromagnetic"}, "notes_on_the_results": {"notes": ["The values aren't for the structure given, but for the one to which it relaxes again in PBEsol, where its volume is 2.3% smaller. The moments within its atoms' spheres are 40% below the ground state's, and its net moment is 1.13 μB per formula unit, against the ground state's 1.33.", "Any mean free path isn't scaled to the converged plasma energies, and its convergence wasn't checked. With an eighth of the points on the mesh for the Fermi surface, the resistivity differs by under 1%. For any spin that carries much of the current, the full mesh's density of states is within 3% of the converged one. The phonons' own mesh wasn't refined."]}, "run_times": {"this_property": ["PBEsol single point (4 atoms, 256 k-points, spin-polarised): 7 s on 4 vCPUs (AMD EPYC).", "PBEsol relaxation, 2 runs (4 atoms, spin-polarised): 10 s (686 k-points, 5 steps) and 20 s (4,000 k-points, 4 steps) on 4 vCPUs (AMD EPYC).", "PBEsol DFPT electron–phonon coupling with its ground state and Boltzmann resistivity (4 atoms, 864 k-points, 32-point q-mesh, 16,384-point fine k- and q-mesh, spin-polarised): 10 min on 16 vCPUs (AMD EPYC).", "Together these used 2.8 vCPU-hours."]}}